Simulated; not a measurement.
{"formula": "YbCrTeO6", "space_group": "P-31c", "property": "relaxed structure and formation energy", "method": {"name": "r²SCAN+U (U = 1 eV on Cr)", "program": "dft", "known_error": "On oxides and halides with a U in our tests, it missed measured formation enthalpies by 0.03 eV per atom and volumes by 1% on average."}, "notes": ["A learned potential took the relaxation's first steps, and DFT finished it. No distortion of lower symmetry was looked for, except any that an order of spins or orbitals brings, so the crystal may be unstable against one.", "The values with spin–orbit coupling rest on a further run, with no atom moved and the spins started along c. All the others leave it out.", "The hull is built from a list of measured and predicted phases of these elements, in the same method. Most of those were relaxed by a learned potential and then loosely by DFT, which in a few left the potential's cell as it was.", "The energies of the metals with a U, and of O₂, F₂ and Cl₂, each have a shift that is fitted to measured formation enthalpies.", "The formation energy is relative to fcc Yb, Cr's fitted energy, trigonal Te and O₂'s fitted energy.", "Our list of phases has no other structure of this formula, so none was compared.", "r²SCAN binds trivalent Yb too weakly, by about 0.6 eV for each Yb atom beyond its usual error, and divalent YbCl₂ by 0.4, in our tests against measurement. It also puts Yb's filled 4f levels too high, which narrows the gap of a compound of divalent Yb or closes it.", "Its gap is called direct or indirect in the zone of the magnetic cell, which is twice as large as the crystal's primitive cell and folds its bands.", "Beside the open 4f shell of trivalent Ce, Eu or Yb, the gap in r²SCAN+U usually opens at the 4f levels, and was 4 to 8 times too narrow in our tests on five oxides.", "r²SCAN+U can choose the wrong magnetic order, or give one to a crystal that really has none."], "caution": "Some of these results are doubtful; see the notes after them.", "structure": {"cell": {"a": 5.104, "c": 9.589}, "sites": [["Yb", "2b", 0, 0, 0], ["Cr", "2c", "1/3", "2/3", 0.25], ["Te", "2d", "2/3", "1/3", 0.25], ["O", "12i", -0.0079, 0.3554, 0.139]], "relaxed_in": "r²SCAN+U (U = 1 eV on Cr)", "before_relaxation": {"source": "a calculated one from the Open Quantum Materials Database", "space_group": "P-31c", "cell": {"a": 5.096, "c": 9.655}, "sites": [["Yb", "2b", 0, 0, 0], ["Cr", "2c", "1/3", "2/3", 0.25], ["Te", "2d", "2/3", "1/3", 0.25], ["O", "12i", 0.0015, 0.3669, 0.1401]]}}, "values": {"formation_energy_eV_per_atom": -2.277, "energy_above_hull_meV_per_atom": 0, "band_gap_eV": 0.35, "gap_is_direct": false, "least_direct_gap_eV": 0.36, "density_g_per_cm3": 6.89, "volume_Å3_per_atom": 12.02, "magnetic_order": "antiferromagnetic", "kind_of_order_is_decided_in_this_method": false, "net_moment_μB_per_formula_unit": 0.0, "formation_energy_with_spin_orbit_eV_per_atom": -2.282, "band_gap_with_spin_orbit_eV": 0.38, "dimensions_of_bonding": 3, "is_polar": false, "nearest_neighbours_Å": {"Te–O": 1.93, "Cr–O": 1.98, "Yb–O": 2.27}, "neighbours": {"Yb": "6 O at 2.27 Å [YbO₆ octahedron]", "Cr": "6 O at 1.98 Å [CrO₆ octahedron, angles 81 to 94°]", "Te": "6 O at 1.93 Å [TeO₆ octahedron, angles 83 to 92°]", "O": "1 Te at 1.93 Å, 1 Cr at 1.98 Å (Te–O–Cr 98°) and 1 Yb at 2.27 Å"}, "shortest_distances_of_other_pairs_Å": {"Yb–Cr": 3.8}, "lowest_mixture_of_other_formulas": [{"formula": "Cr2TeO6", "space_group": "P4_2/mnm", "share_of_atoms": 0.5, "formation_energy_eV_per_atom": -1.906}, {"formula": "Yb2TeO6", "space_group": "P321", "share_of_atoms": 0.5, "formation_energy_eV_per_atom": -2.622, "structure_is_from": "the Materials Project"}], "energy_above_that_mixture_meV_per_atom": -13}, "notes_on_the_results": {"notes": ["Through its 6 O, Yb shares corners with 6 Cr and 6 Te. Through its 6 O, Cr shares edges with 3 Te, and corners with 6 Yb. Through its 6 O, Te shares edges with 3 Cr, and corners with 6 Yb.", "The relaxed crystal is itself among the listed phases, one built by analogy with a form of TmCrTeO₆.", "The magnetic order is undecided, since the states that were compared may fill their orbitals differently.", "Occupations of the d shells' natural orbitals, out of 1 for each spin, with U = 1 eV on Cr: Cr, majority 0.98, 0.97, 0.96, 0.31 × 2 and minority 0.24 × 2, 0.09 × 2, 0.08.", "The electrons with a U may settle in several states, and this is the lowest that a search found in this cell.", "Spin–orbit coupling changes the gap by at most a third, and on average narrows the direct gaps by under a third of the least one, so the bands are taken not to be inverted by it. Its band edges weren't searched for again with spin–orbit coupling, so its gap with that may be too wide."]}, "run_times": {"relaxation_and_ground_state": ["r²SCAN+U single point, 6 runs: from 43 s (18 atoms, 48 k-points, spin-polarised) to 5.2 min (36 atoms, 12 k-points, spin-polarised, light settings) on 4 vCPUs (AMD EPYC), summing to 13 min.", "r²SCAN+U single point, 15 runs (spin-polarised): from 28 s (18 atoms, 196 k-points, light settings) to 5.9 min (36 atoms, 96 k-points, light settings) on 16 vCPUs, summing to 25 min.", "r²SCAN+U single point (36 atoms, 90 k-points, spin-polarised): 6.9 min on 32 vCPUs (AMD EPYC).", "r²SCAN+U search for the lowest filling of the orbitals, 2 runs (spin-polarised, light settings): 2.8 min (18 atoms, 18 k-points) and 13 min (36 atoms, 6 k-points) on 4 vCPUs (AMD EPYC).", "r²SCAN+U relaxation, 4 runs (spin-polarised): from 76 s (18 atoms, 256 k-points, 2 steps) to 6.0 min (36 atoms, 54 k-points, 6 steps) on 16 vCPUs, summing to 14 min.", "r²SCAN+U single point, with its SCF unconverged (36 atoms, 90 k-points, spin-polarised): 4.4 min on 16 vCPUs (AMD EPYC).", "r²SCAN+U single point with band energies, with its SCF unconverged, 4 runs (36 atoms, 90 k-points, spin-polarised): from 5.3 min (bands at 41 k-points) to 11 min (bands at 122 k-points) on 16 vCPUs (AMD EPYC), summing to 34 min.", "r²SCAN+U single point with band energies, 2 runs (36 atoms, 90 k-points, spin-polarised): 8.7 min (bands at 41 k-points) and 9.7 min (bands at 122 k-points) on 32 vCPUs (AMD EPYC).", "r²SCAN+U single point with band energies (36 atoms, 36 k-points, bands at 14 k-points, spin-polarised): 6.9 min on 16 vCPUs (AMD EPYC).", "r²SCAN+U+SOC single point with band energies, with its SCF unconverged, 2 runs (36 atoms, 36 k-points, bands at 14 k-points): 25 to 50 min each on 16 vCPUs (AMD EPYC).", "r²SCAN+U+SOC single point with band energies (36 atoms, 36 k-points, bands at 14 k-points): 27 min on 32 vCPUs (AMD EPYC).", "Together these used 72 vCPU-hours."]}}